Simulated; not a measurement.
{"formula": "PbBrCl", "space_group": "Pnma", "property": "lattice thermal conductivity", "of": {"temperature_K": 300}, "method": {"name": "the phonons' Boltzmann equation with three-phonon, four-phonon and isotope scattering, and wave-like tunnelling between branches, on forces from r²SCAN+rVV10", "program": "The DFT code, phono3py 4.13 and FourPhonon 1.3, with our own scripts for the force constants", "known_error": "In our tests near 300 K, some in PBEsol, crystals that were too anharmonic for this method or had imaginary modes came out at 0.3 to 4 times the measured value."}, "notes": ["The crystal is taken as perfectly ordered, and any mixing of its elements on one kind of site, as in a solid solution, would usually lower the conductivity, and greatly if their masses differ widely.", "Wavevectors q are in the reciprocal axes of the conventional cell.", "The vibrations are calculated without spin–orbit coupling, which can shift them with such heavy atoms.", "The remaining notes are on the crystal's structure and ground state.", "Without spin–orbit coupling, the gap in r²SCAN+rVV10 of a halide of Tl or Pb is typically about 10% too narrow.", "With spin–orbit coupling a gap in r²SCAN+rVV10 is usually too narrow, so it needn't be nearer the real one than the gap without."], "caution": "Some of these results are doubtful; see the notes after them.", "values": {"conductivity_W_per_m_K": null}, "structure": {"cell": {"a": 7.755, "b": 4.572, "c": 9.179}, "sites": [["Pb", "4c", 0.247, 0.25, 0.1045], ["Br", "4c", 0.4719, 0.25, 0.8318], ["Cl", "4c", 0.3585, 0.25, 0.4318]], "relaxed_in": "r²SCAN+rVV10", "starting_structure": "a calculated one from the Materials Project"}, "ground_state": {"method": "r²SCAN+rVV10", "program": "dft", "energy_above_hull_meV_per_atom": 0, "magnetic_order": "none"}, "notes_on_the_results": {"notes": ["The conductivity isn't settled, since at 300 K the calculated widths of its phonons are on average 11.1% of their frequencies, and we trust this perturbation theory only up to 8%. The fitted force constants give no imaginary phonon.", "The solution itself came to 0.42 W/(m K), as a mean over directions. That and the figures below may be far off, and count as no values. In our tests, crystals that were too anharmonic mostly came out at 0.4 to 0.9 times their measured conductivities, but CuI at 4 times. The force constants were fitted to the forces in 118 randomly displaced supercells, with Born charges found by perturbation theory with r²SCAN.", "By direction, the solution came to 0.40 W/(m K) along a, 0.51 along b and 0.35 along c.", "The heat capacity is 1.49 MJ/(m³ K). In displacements as large as classical thermal motion's, the cubic forces are 22% of the harmonic ones. The strongest bonds set that figure, which says little of a loosely held atom. Over all the modes, most of which carry little heat, the phonons' widths are on average 11.1% of their frequencies. Four-phonon collisions make 23% of the scattering of those that carry the heat.", "Half of the heat is carried by phonons below 25 cm⁻¹, and nine tenths below 105, in a spectrum that reaches 208. Half is carried by free paths of over 2.6 nm, in modes that hold 1.3% of the heat capacity. Half is carried by phonons that are faster than 1.2 km/s, and half by those that live longer than 2.5 ps. These medians follow whichever modes still carry the heat, so more scattering can raise them.", "By frequency, in steps of 20 cm⁻¹ from zero, the shares of the heat are 40, 23, 15, 7, 4, 3, 1 and 3%, with 4% above 160. By branch, counted from the lowest at each wavevector, the first 6 carry 24, 16, 14, 1, 3 and 5%, and the other 30 together 37%.", "These are the 8 modes with the largest shares of the heat on this mesh of 637 wavevectors, each with its number of equivalent wavevectors, its frequency, speed and lifetime, and their joint share: branch 3 at q = (0, 0, 1/7), ×2, 15 cm⁻¹, 2.8 km/s, 16 ps, 3.2%; branch 1 at q = (1/7, 1/13, 1/7), ×8, 13 cm⁻¹, 1.3 km/s, 16 ps, 2.6%; branch 3 at q = (0, 1/13, 0), ×2, 15 cm⁻¹, 2.5 km/s, 13 ps, 2.5%; branch 1 at q = (1/7, 1/13, 0), ×4, 10 cm⁻¹, 1.3 km/s, 28 ps, 2.4%; branch 3 at q = (1/7, 0, 0), ×2, 17 cm⁻¹, 2.7 km/s, 9.1 ps, 2.3%; branch 1 at q = (0, 1/13, 1/7), ×4, 11 cm⁻¹, 1.4 km/s, 23 ps, 2.2%; branch 1 at q = (1/7, 0, 1/7), ×4, 13 cm⁻¹, 1.5 km/s, 17 ps, 2.1%; branch 2 at q = (1/7, 1/13, 1/7), ×8, 16 cm⁻¹, 1.5 km/s, 9.6 ps, 2.0%. The modes nearest Γ also stand for the longer waves that the mesh misses, so their shares, and those of the lowest frequencies, depend on the mesh. The four-phonon rates are sampled at random, so the lifetime and share of a mode that is scattered mostly that way can be far off.", "It would be 19% higher without four-phonon scattering, the same with one isotope of each element, and the same by relaxation times, which treat every collision as resisting the flow. Tunnelling between modes gives 43% of it, or 0.18 W/(m K), which is left out of the shares of the heat above. Our own correction for the longest sound waves, which phono3py's mesh samples poorly, gives 8% of the conductivity. In grains of 100 nm, whose walls scatter every phonon, it is 0.40 W/(m K), or 95% as much. That includes 0.18 W/(m K) of tunnelling, which was calculated again with the walls' scattering added to the modes' widths. Of the heat in those grains, tunnelling aside, half is carried below 32 cm⁻¹ and nine tenths below 110, and the lowest three branches carry 48%. With tunnelling, the conductivity within such a grain is 0.38 W/(m K) along a, 0.49 along b and 0.32 along c. Tunnelling isn't calculated again for the mean values without four-phonon scattering and with one isotope of each element, but is held at 0.18 W/(m K).", "By the fitted force constants, the lowest optical mode at Γ is 27 cm⁻¹, moving the atoms mostly along b, with 95% of its kinetic energy on Pb; and the lowest mode of the waves that double the cell, at q = (0, 0, 1/2), is 22 cm⁻¹, moving the atoms mostly along b, with 85% of its kinetic energy on Pb. Under 40 cm⁻¹ the fit can be off by tens of cm⁻¹, and can hide a weak instability. A mode can be low because its atoms are heavy, so these shares needn't show which atom is held most loosely.", "At 300 K its phonons are strongly damped. Heat then also shifts their frequencies, which is left out, and can change the value by a third or more.", "A separate calculation of its harmonic spectrum, by frozen waves, found no imaginary mode at its own wavevectors.", "The remaining notes are on the crystal's structure and ground state.", "Learned potentials relaxed some other structures of this formula and put them higher, and DFT didn't calculate them, so one may still be lower."]}, "run_times": {"this_property": ["Drawing of randomly displaced supercells: 1 s on 4 vCPUs (AMD EPYC).", "r²SCAN+rVV10 single point, 80 runs: from 5 s (48 atoms, 4 k-points) to 17 s (60 atoms, 6 k-points) on 16 vCPUs (AMD EPYC), summing to 12 min.", "r²SCAN+rVV10 single point, 42 runs: from 11 s (36 atoms, 3 k-points) to 16 s (60 atoms, 1 k-point) on 4 vCPUs (AMD EPYC), summing to 9.7 min.", "r²SCAN DFPT permittivity and Born charges with their ground state (12 atoms, 45 k-points, further k-points of its own for the field's response): 15 s on 16 vCPUs (AMD EPYC).", "phono3py and FourPhonon, phonon Boltzmann transport with three-phonon scattering and randomly sampled four-phonon processes, after a fit of force constants to given forces (12 atoms, 637 three-phonon q-points): 2.6 min on 16 vCPUs (Intel Xeon).", "Together these used 4.6 vCPU-hours."]}}